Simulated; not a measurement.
{"formula": "V3Rh2Pt", "space_group": "Imma", "property": "orbital make-up of the electronic states", "method": {"name": "r²SCAN, with Löwdin's projections of the states", "program": "our DFT code", "known_error": "In our tests on 61 crystals, our DFT code and VASP agreed within 0.05 eV on a centre and 1 point on a share nine times in ten, but another choice of orbitals often changes a share by 10 to 60% of itself, and typically moves a centre by 0.1 eV, or by 0.3 for an early metal's d and 0.7 for a metal's p."}, "notes": ["Our DFT code projects the states on free atoms' orbitals, made orthogonal by Löwdin's method, and our own script averages over energy, so counts and shares are approximate.", "A shell's centre is the mean energy of the middle 80% of its filled states, over all its element's atoms, and its marks are the means around their 10% and 90% points. Its count includes its share of the bonds, so a formally empty shell has one too.", "Energies are from the Fermi level, and states are counted down to −12 eV, or −17 for V 3d. A shell may have gaps between its marks, so its centre is a mean and needn't be a level. Weight in a distant band can pull a mark far out, and the centre too.", "Densities of states are of both spins, and are converged to about 5%, except beside narrow peaks and in dips. Those at the Fermi level are averaged over about 0.1 eV, so beside a steep edge they take in its tail.", "The rest of the states lies in shells that aren't named, such as most elements' outer s, or in no orbital, as between the atoms. Most metals' empty p shells aren't projected on, so their neighbours' counts and shares take in part of that weight.", "These states are calculated without spin–orbit coupling, which would split Pt 5d.", "The remaining notes are on the crystal's structure and ground state.", "r²SCAN can give a metal moments that are too large, or that the real one lacks, and can choose the wrong order."], "caution": "The crystal's structure or ground state is in some doubt; see the notes after the results.", "values": {"filled_shells": {"V 3d": {"electrons_per_atom": 3.8, "centre_eV": -1.94, "lower_mark_eV": -4.9, "upper_mark_eV": -0.3}, "Rh 4d": {"electrons_per_atom": 8.2, "centre_eV": -3.22, "lower_mark_eV": -5.0, "upper_mark_eV": -1.2}, "Pt 5d": {"electrons_per_atom": 8.8, "centre_eV": -4.32, "lower_mark_eV": -5.9, "upper_mark_eV": -1.9}}, "states_at_the_fermi_level_per_eV_per_atom": 0.79, "mean_states_per_eV_per_atom_in_ranges_from_the_fermi_level": {"−1.5 to 0 eV": 1.07, "−0.3 to 0 eV": 0.89, "0 to 0.3 eV": 0.7, "0 to 1.5 eV": 1.12}, "shares_at_the_fermi_level_percent": {"V 3d": 71, "Rh 4d": 13, "Pt 5d": 4, "the rest": 12}, "states_at_the_fermi_level_per_eV_per_atom_of_its_element": {"V 3d": 1.12, "Rh 4d": 0.32, "Pt 5d": 0.21}}, "structure": {"cell": {"a": 3.853, "b": 7.414, "c": 11.525}, "sites": [["V", "4a", 0, 0, 0], ["V", "8h", 0, 0.0078, 0.335], ["Rh", "4e", 0, 0.25, 0.1657], ["Rh", "4e", 0, 0.25, 0.5013], ["Pt", "4e", 0, 0.25, 0.8333]], "relaxed_in": "r²SCAN", "starting_structure": "a calculated one from the Alexandria database"}, "ground_state": {"method": "r²SCAN", "program": "our DFT code", "energy_above_hull_meV_per_atom": 26, "magnetic_order": "ferrimagnetic", "kind_of_order_is_decided_in_this_method": false}, "notes_on_the_results": {"notes": ["Within 1.5 eV of the Fermi level the density of states, per eV and atom and averaged over about 0.1 eV, is highest (1.51) at −0.85 eV. Within 1.5 eV of the Fermi level it is lowest (0.69) at +0.20 eV.", "The remaining notes are on the crystal's structure and ground state.", "The magnetic order is undecided, since the lowest states are too close to rank with confidence."]}, "run_times": {"this_property": ["Our DFT code, r²SCAN single point with density of states (12 atoms, 10×10×10 k-mesh, 19×19×19 k-mesh for the density of states, spin-polarised): 9.0 min on 16 vCPUs (AMD EPYC)."]}}